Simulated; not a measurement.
{"formula": "KTi2F7", "space_group": "P2/m", "property": "phonon spectrum", "method": {"name": "harmonic phonons by finite displacements in r²SCAN+U", "program": "Our DFT code for the forces and phonopy 4.13 for the interpolation, with our own scripts for the force constants and sums", "known_error": "In our tests of r²SCAN, 11 of 136 crystals with a measured structure had an imaginary mode, and in 7 crystals whose lowest mode was at 20i to 73i cm⁻¹, VASP's lay within 9 cm⁻¹ of it."}, "notes": ["The force constants are from frozen waves at 8 distinct wavevectors, on a superlattice that is at least 8 Å across.", "The LO–TO splitting is from Born charges and ε∞ found by perturbation theory in our DFT code with PBEsol+U, on the crystal as relaxed in PBEsol+U, with a U of 4 eV on Ti, so the longitudinal modes and the highest frequency are less sure than the rest.", "The optical frequencies at Γ are without the shift of the longitudinal modes.", "The zone's boundary is listed only where a wave doubles the cell.", "The dispersion's lines are in the reciprocal axes of the conventional cell, and run from Γ up to the wave that doubles the primitive cell. A point with * is interpolated, which is least sure for the lowest branches, and can make a real mode imaginary. At ζ = 0 the longitudinal modes have their shift for that direction. On a superlattice under 10 Å across, a low mode with * can be off by half or more, as one was in our test of HfVGe.", "A negative frequency is an imaginary one.", "Wavevectors q are in the reciprocal axes of the conventional cell.", "The remaining notes are on the crystal's structure and ground state.", "In our tests on five chlorides and bromides, the gap in r²SCAN with a U was up to 1.5 eV too narrow. We have tested no fluoride, whose gap may be several eV too narrow.", "r²SCAN+U can choose the wrong magnetic order, or give one to a crystal that really has none.", "A U can give moments to a compound with one d electron that really has none, as it does the metal SrVO₃, and VO₂, whose ions really pair.", "With a U, an order of the d orbitals can distort a crystal far more than it really does."], "caution": "Some of these results are doubtful; see the notes after them.", "structure": {"cell": {"a": 6.02, "b": 4.002, "c": 6.183, "beta": 116.64}, "sites": [["K", "1a", 0, 0, 0], ["Ti", "2n", 0.3085, 0.5, 0.6955], ["F", "1h", 0.5, 0.5, 0.5], ["F", "2m", 0.2975, 0, 0.6996], ["F", "2n", 0.0339, 0.5, 0.3296], ["F", "2n", 0.3374, 0.5, 0.0549]], "relaxed_in": "r²SCAN+U (U = 1.4 eV on Ti)", "starting_structure": "a calculated one from the Materials Project"}, "values": {"has_imaginary_modes": true, "most_imaginary_frequency_cm-1": -158, "most_imaginary_at": "q = (1/2, 1/2, 0)", "highest_frequency_cm-1": 652, "optical_frequencies_at_gamma_cm-1": [88, 104, 121, 134, 142, 157, 160, 170, 173, 178, 178, 191, 206, 280, 295, 309, 327, 339, 354, 377, 395, 435, 471, 497, 499, 499, 557], "highest_longitudinal_frequency_at_gamma_cm-1": 652, "frequencies_at_zone_boundary_cm-1": {"q = (1/2, 1/2, 0)": [-158, -38, 53, 99, 105, 118, 122, 123, 140, 156, 165, 202, 214, 230, 247, 248, 250, 258, 316, 360, 412, 420, 425, 437, 444, 461, 478, 520, 589, 604], "q = (0, 1/2, 1/2)": [-123, -32, 64, 82, 99, 105, 126, 126, 146, 151, 189, 196, 215, 224, 233, 240, 244, 294, 333, 382, 391, 418, 428, 443, 444, 452, 488, 502, 587, 594], "q = (1/2, 0, 0)": [-22, 64, 77, 88, 88, 109, 122, 126, 145, 158, 160, 163, 164, 200, 231, 248, 251, 251, 266, 277, 342, 381, 426, 447, 469, 499, 499, 501, 540, 613], "q = (1/2, 1/2, 1/2)": [-8, 15, 97, 109, 124, 124, 129, 137, 140, 145, 160, 196, 197, 202, 244, 247, 248, 274, 345, 345, 373, 399, 441, 442, 455, 478, 480, 510, 586, 597], "q = (0, 1/2, 0)": [33, 48, 63, 68, 84, 92, 120, 134, 159, 160, 185, 200, 208, 223, 249, 256, 300, 323, 325, 342, 372, 382, 391, 428, 459, 461, 482, 483, 589, 593], "q = (0, 0, 1/2)": [42, 66, 76, 83, 86, 115, 126, 133, 148, 151, 155, 157, 158, 203, 226, 242, 244, 255, 261, 306, 372, 401, 408, 457, 488, 499, 499, 502, 538, 558], "q = (1/2, 0, 1/2)": [66, 68, 74, 86, 106, 121, 132, 136, 150, 164, 175, 181, 188, 192, 196, 223, 233, 272, 278, 333, 352, 372, 378, 447, 499, 499, 501, 507, 552, 562]}, "dispersion_cm-1": {"(ζ, 0, 0)": {"ζ = 0": [0, 0, 0, 95, 104, 134, 135, 142, 157, 160, 173, 177, 178, 178, 191, 213, 280, 295, 309, 339, 354, 363, 378, 395, 471, 497, 499, 499, 542, 609], "ζ = 1/4*": [40, 55, 84, 99, 105, 119, 125, 140, 151, 152, 156, 162, 171, 198, 216, 216, 228, 272, 289, 335, 339, 373, 411, 423, 469, 498, 499, 499, 544, 611], "ζ = 1/2": [-22, 64, 77, 88, 88, 109, 122, 126, 145, 158, 160, 163, 164, 200, 231, 248, 251, 251, 266, 277, 342, 381, 426, 447, 469, 499, 499, 501, 540, 613]}, "(0, ζ, 0)": {"ζ = 0": [0, 0, 0, 88, 109, 121, 134, 148, 157, 160, 170, 173, 178, 178, 191, 206, 295, 309, 310, 327, 339, 354, 377, 395, 435, 471, 497, 499, 557, 652], "ζ = 1/4*": [52, 54, 79, 80, 89, 111, 131, 136, 142, 174, 174, 188, 199, 205, 224, 278, 296, 305, 325, 332, 347, 365, 374, 389, 432, 467, 491, 491, 579, 631], "ζ = 1/2": [33, 48, 63, 68, 84, 92, 120, 134, 159, 160, 185, 200, 208, 223, 249, 256, 300, 323, 325, 342, 372, 382, 391, 428, 459, 461, 482, 483, 589, 593]}, "(0, 0, ζ)": {"ζ = 0": [0, 0, 0, 99, 104, 122, 134, 142, 157, 160, 172, 173, 178, 178, 191, 228, 280, 309, 318, 339, 354, 373, 395, 427, 471, 497, 499, 499, 531, 558], "ζ = 1/4*": [36, 52, 83, 96, 109, 120, 130, 141, 144, 150, 153, 159, 170, 202, 215, 216, 237, 272, 305, 333, 370, 381, 411, 441, 483, 494, 499, 499, 534, 560], "ζ = 1/2": [42, 66, 76, 83, 86, 115, 126, 133, 148, 151, 155, 157, 158, 203, 226, 242, 244, 255, 261, 306, 372, 401, 408, 457, 488, 499, 499, 502, 538, 558]}}, "density_of_states": {"bin_width_cm-1": 40, "percent_of_modes": [1, 6, 11, 14, 9, 10, 5, 5, 5, 6, 5, 7, 7, 1, 4, 2, 0], "percent_imaginary": 1.4}, "mean_frequency_cm-1": null, "zero_point_energy_meV_per_atom": null, "vibrational_entropy_J_per_K_mol_atoms": null, "isochoric_heat_capacity_J_per_K_mol_atoms": null}, "ground_state": {"method": "r²SCAN+U", "program": "our DFT code", "energy_above_hull_meV_per_atom": 3, "magnetic_order": "antiferromagnetic"}, "notes_on_the_results": {"notes": ["There are imaginary modes at 4 of the 8 wavevectors that were calculated. The lowest calculated mode is 158i cm⁻¹ at q = (1/2, 1/2, 0). It has 89% of its kinetic energy on F. F moves furthest. So the crystal would distort at 0 K, unless zero-point motion prevents it. Heat can make such a structure stable, which harmonic phonons can't show.", "The sums over the modes don't count as values, since they need every mode to be real. With every imaginary mode, which is 1.4% of all, taken as a real one of the same size, the sums over the zone give a mean frequency of 272 cm⁻¹, a zero-point energy of 50.6 meV per atom, and at 298 K an entropy of 25.6 and a heat capacity of 21.0 J/(K·mol of atoms).", "The forces are those of its calculated antiferromagnetic order at 0 K.", "Its d or f orbitals are ordered, and how its modes split depends on which of their states the search found.", "The remaining notes are on the crystal's structure and ground state.", "The crystal's relaxation began in space group Cmmm with 10 atoms in the primitive cell, and didn't keep that symmetry."]}, "run_times": {"this_property": ["Our DFT code, r²SCAN+U single point, 98 runs (spin-polarised): from 18 s (20 atoms, 96 k-points) to 89 s (40 atoms, 48 k-points) on 16 vCPUs, summing to 77 min.", "Our DFT code, PBEsol+U single point, 4 runs (20 atoms, spin-polarised): from 9 s (24 k-points, light settings) to 18 s (32 k-points) on 4 vCPUs (AMD EPYC), summing to 50 s.", "Our DFT code, PBEsol+U single point (20 atoms, 144 k-points, spin-polarised): 15 s on 16 vCPUs (Intel Xeon).", "Our DFT code, PBEsol+U search for the lowest filling of the orbitals, 2 runs (20 atoms, 12 k-points, spin-polarised, light settings): 8 to 97 s each on 4 vCPUs (AMD EPYC).", "Our DFT code, PBEsol+U relaxation (20 atoms, 32 k-points, spin-polarised, 7 steps): 14 s on 16 vCPUs (AMD EPYC).", "Our DFT code, PBEsol+U single point with band energies, 3 runs (20 atoms, 144 k-points, spin-polarised): from 11 s (bands at 10 k-points) to 17 s (bands at 78 k-points) on 16 vCPUs (AMD EPYC), summing to 42 s.", "Our DFT code, PBEsol+U DFPT permittivity and Born charges with their ground state (20 atoms, 72 k-points, spin-polarised): 4.3 min on 16 vCPUs (AMD EPYC).", "phonopy, phonon spectrum and thermal properties from given force constants (10 atoms): 3 s on 4 vCPUs (AMD EPYC).", "phonopy, phonon density of states from given force constants (10 atoms): 2 s on 4 vCPUs (AMD EPYC).", "phonopy, phonon dispersion from given force constants (10 atoms): 2 s on 4 vCPUs (AMD EPYC).", "Together these used 22 vCPU-hours."]}}